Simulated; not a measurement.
{"formula": "GeSe2F5", "space_group": "C2/m", "property": "surface energy and work function", "of": {"face": "(2 0 -1)", "termination": "F, with F at 0.31 Å and Se at 1.22 Å beneath it as cut"}, "method": {"name": "r²SCAN+rVV10 on a slab", "program": "dft", "known_error": "In our r²SCAN tests, work functions were 0.2 eV too low on average and up to 0.7 (37 faces of 16 crystals), and five elements' mean surface energies within 21% of measurement; compounds' are untested."}, "notes": ["The surface stress is rough: in our test on one face of a metal, it went from 0.8 to 1.9 N/m with the mesh and the thickness.", "Layers, chains or molecules can stay where they began, with forces under the limit, so the outer atoms' moves are unsure.", "The cut breaks no bond between nearest neighbours.", "The slab is bare and stoichiometric. A learned potential (PET-OMat) chose its cut, and r²SCAN+rVV10 relaxed it from the crystal's own positions, with its middle held. A reconstruction may have been missed, and no other thickness was tried."], "caution": "Some of these results are doubtful; see the notes after them.", "structure": {"cell": {"a": 11.262, "b": 3.668, "c": 6.197, "beta": 94.84}, "sites": [["Ge", "2a", 0, 0, 0], ["Se", "4i", 0.2857, 0, 0.6095], ["F", "2b", 0, 0.5, 0], ["F", "4i", 0.021, 0, 0.7233], ["F", "4i", 0.1575, 0, 0.0686]], "relaxed_in": "r²SCAN+rVV10", "starting_structure": "a calculated one from the Alexandria database", "slab": {"atoms": 24, "thickness_A": 13.0, "surface_cell": {"a": 3.67, "b": 8.22, "gamma": 77.1}}}, "values": {"surface_energy_J_per_m2": null, "work_function_eV": 7.39, "tensile_surface_stress_averaged_over_directions_N_per_m": 0.2, "outer_atoms_move_out_from_slab_middle_A": {"F": 0.0}}, "ground_state": {"method": "r²SCAN+rVV10", "program": "dft", "energy_above_hull_meV_per_atom": 32, "magnetic_order": "none"}, "notes_on_the_results": {"notes": ["Relaxed in a learned potential, the crystal would itself distort in this face's cell. That may have lowered the surface energy by up to 0.08 J/m², so it isn't given as a value. The slab's free planes may have distorted too, so its other values are less sure.", "The remaining notes are on the crystal's structure and ground state.", "The crystal's relaxation began in space group P-1 with 8 atoms in the primitive cell, and ended within 0.03 Å of the higher symmetry of space group C2/m.", "In our runs, under 1% of the halogen-rich crystals that began from a measured structure were metals without moments. So the real crystal may distort, split its valences or take moments, and have a gap, though HSE06 seldom opened one in such a metal's own structure."]}, "run_times": {"this_property": ["The learned potential PET-OMat, first guess at the structure, which DFT may not use (8 atoms): 11 s on 4 vCPUs (Intel Xeon).", "The learned potential PET-OMat, screening and relaxations of candidate slabs, 3 runs (at most 112 atoms): from 1.9 min (1 face) to 12 min (14 faces) on 16 vCPUs, summing to 16 min.", "r²SCAN+rVV10 relaxation in a fixed cell, 3 runs (cell with vacuum): from 33 s (24 atoms, 50 k-points, 5 steps) to 4.5 min (48 atoms, 35 k-points, 18 steps) on 16 vCPUs (AMD EPYC), summing to 7.5 min.", "r²SCAN+rVV10 single point, 6 runs: from 38 s (24 atoms, 105 k-points, cell with vacuum) to 2.8 min (48 atoms, 80 k-points, cell with vacuum) on 16 vCPUs, summing to 7.8 min.", "Together these used 8.4 vCPU-hours.", "These runs were for 3 cuts of its faces together."]}}